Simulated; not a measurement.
{"formula": "CeB2C2", "space_group": "P4/mbm", "property": "vacancy", "of": {"defect": "Ce vacancy", "charge": 0}, "method": {"name": "r²SCAN supercell, relaxed in a fixed cell", "program": "dft", "known_error": "In 25 pure metals the vacancy's energy was 0.3 eV from the measured one on average and up to 1.1 eV off; no alloy or metallic compound was checked, and of magnetic compounds only two oxides, whose O vacancies were 0.3 and 0.9 eV too high."}, "notes": ["It is in an antiferromagnetic supercell of 80 atoms that repeats every 10.7 Å.", "Without a U, a semilocal functional misjudges the 4f shell of Ce. So a vacancy that changes the number of 4f electrons may be 1 eV or more off, and in an oxide one that adds to them is probably too cheap.", "In the compound the chemical potential of Ce is at most its element's, and wherever it is lower, the vacancy costs less by as much.", "The remaining notes are on the crystal's structure and ground state.", "r²SCAN leaves the 4f electron of trivalent Ce at the Fermi level, which can make an insulator a metal. A partly filled 4f shell has several states in r²SCAN, and a calculation can end in one that is up to 0.1 eV per atom above the lowest.", "r²SCAN can give a metal moments that are too large, or that the real one lacks, and can choose the wrong order."], "caution": "The crystal's structure or ground state is in some doubt; see the notes after the results.", "values": {"formation_energy_with_its_atom_put_in_its_element_eV": 3.46, "the_same_with_no_atom_moved_eV": 3.83, "element_as": "fcc Ce (space group Fm-3m)", "change_of_net_moment_muB": 1.1}, "structure": {"cell": {"a": 5.375, "c": 3.84}, "sites": [["Ce", "2a", 0, 0, 0], ["B", "4h", 0.1372, 0.6372, 0.5], ["C", "4h", 0.3385, 0.8385, 0.5]], "relaxed_in": "r²SCAN", "starting_structure": "a measured one from the Crystallography Open Database"}, "ground_state": {"method": "r²SCAN", "program": "dft", "energy_above_hull_meV_per_atom": 0, "magnetic_order": "antiferromagnetic", "kind_of_order_is_decided_in_this_method": false}, "notes_on_the_results": {"notes": ["Relaxing moves the nearest atoms: 8 C by 0.05 Å outwards; 8 B by 0.01 Å inwards.", "A learned potential (PET-OMat) gave DFT its first guess, and found no other low minimum by pushing the atoms around this vacancy.", "The remaining notes are on the crystal's structure and ground state.", "The magnetic order is undecided, since the lowest states are too close to rank with confidence."]}, "run_times": {"this_property": ["The learned potential PET-OMat, relaxations of a supercell with a vacancy (79 atoms, 1 defect position): 66 s on 16 vCPUs (AMD EPYC).", "r²SCAN relaxation in a fixed cell, 2 runs (16 k-points, spin-polarised, 5 steps): 3.1 min (79 atoms) and 5.2 min (80 atoms) on 16 vCPUs (AMD EPYC).", "r²SCAN single point, 4 runs (spin-polarised): from 32 s (40 atoms, 32 k-points) to 36 min (79 atoms, 180 k-points) on 16 vCPUs (AMD EPYC), summing to 43 min.", "Together these used 14 vCPU-hours.", "Its runs, timed or not, include those on the perfect crystal, but not any shared ones behind its element's energy."]}}